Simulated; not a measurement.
{"material": "amorphous Hf₅₇Al₄₃ oxide", "family": "amorphous high-κ oxides", "design": {"base": "Hf", "second": "Al", "second_percent": 43, "third": null, "third_percent": 0, "fourth": null, "fourth_percent": 0, "nitrogen": 0}, "nominal_atomic_percent": {"Al": 15.44, "Hf": 20.47, "O": 64.09}, "method": "One cell of this glass, which learned potentials quenched from the melt and DFT then relaxed. One cell's values scatter about the glass's. Springs kept the hot anions from pairing. So fast a quench leaves more disorder than a real glass has, and the composition may really crystallise or unmix. VASP then calculated the cells in r²SCAN+rVV10 at one k-point, without spin. A cell counts as relaxed if no force is over 0.15 eV/Å. A learned potential proposes how the ions follow a strain or a field, and directions in which it slides are pinned. That can leave one cell's modulus a fifth too high. The moduli are Voigt's averages, an upper bound. Neighbours are counted within 1.32 times the cation's usual distance to its three nearest anions, and their means are over the cations. The mean bond length averages each kind of bond's median. The formation energy is from the elements' crystals and molecules, whose runs had their own cutoff and k-meshes, with no correction. The electrons' responses are plain r²SCAN's. The spectrum is of independent electrons on a finer mesh, with the empty bands raised by HSE06's shift. Tauc's line is fitted where α is 30,000 to 200,000 per cm, and no gap is given where it ends well below the cells' lowest transitions. The index is at 633 nm, from ε∞ in a finite field, with that spectrum's dispersion.", "check_against_measurements": {"summary": "Against measurements on dense films and bulk glasses of oxides and oxynitrides, this method's mean error, and its root-mean-square error in a change, were: density 1% low and 5% (45 cases); Young's modulus 18% low and 21% (29 cases); index 1% high and 3% (34 cases); dielectric constant κ 3% low and 37% (76 cases); Tauc gap 13% low and 23% (31 cases, and 1 with no value). Over amorphous materials of all sorts, they were 1% high and 2% for 50 bond lengths, and 1% high and 13% for 53 coordination numbers. No formation energy or thermal conductivity was compared.", "properties": {"density": {"bar": "met", "least_change_taken_as_resolved": "12%"}, "Young's modulus": {"bar": "missed, with an error in a change of 21% (23% among films), against a bar of 11% and 64% for predicting no change", "least_change_taken_as_resolved": "26%"}, "refractive index": {"bar": "missed, with an error in a change of 4.1% among films, against a bar of 3.5% and 19% for predicting no change", "least_change_taken_as_resolved": "7%"}, "dielectric constant κ": {"bar": "missed, with an error in a change of 37% (45% among films), against a bar of 15% and 90% for predicting no change", "least_change_taken_as_resolved": "57%"}, "Tauc gap": {"bar": "missed, with an error in a change of 23%, against a bar of 9% and 39% for predicting no change", "least_change_taken_as_resolved": "26%"}, "mean bond length": {"bar": "missed, with an error in a change of 2.7% among films, against a bar of 2% and 22% for predicting no change", "least_change_taken_as_resolved": "4%"}, "mean coordination number": {"bar": "missed, with an error in a change of 13% (15% among films), against a bar of 10% and 69% for predicting no change", "least_change_taken_as_resolved": "17%"}}}, "atoms_in_the_cell": {"Al": 16, "Hf": 21, "O": 66}, "density_g_per_cm3": 7.429, "youngs_modulus_gpa": 178.689, "mean_coordination": 5.757, "mean_bond_length_angstrom": 2.005, "formation_energy_ev_per_atom": -3.55, "static_dielectric_constant": 15.711, "refractive_index": 1.959, "tauc_gap_ev": 5.766, "bulk_modulus_gpa": 162.077, "shear_modulus_gpa": 67.878, "electronic_dielectric_constant": 3.745, "hse06_gap_between_levels_at_gamma_ev": 5.562, "failures": [], "structure_from_the_learned_potential": {"cubic_cell_side_angstrom": 10.543, "positions_angstrom": {"Al": [[2.017, 9.977, 5.206], [1.026, 5.175, 4.18], [9.454, 2.711, 4.556], [3.997, 6.148, 9.773], [1.674, 2.257, 5.185], [6.891, 9.372, 5.256], [8.666, 6.239, 1.005], [2.496, 6.442, 2.293], [6.96, 1.403, 2.887], [5.111, 6.559, 4.186], [8.363, 4.932, 3.53], [9.272, 0.442, 6.605], [2.715, 0.604, 2.693], [8.509, 3.194, 8.543], [6.309, 3.886, 5.264], [7.521, 7.428, 3.459]], "Hf": [[5.186, 2.3, 8.21], [2.45, 2.943, 9.811], [10.069, 0.91, 9.53], [0.199, 4.952, 7.017], [10.141, 7.762, 4.212], [4.089, 3.587, 3.026], [0.967, 5.863, 10.062], [9.859, 3.262, 1.416], [5.37, 8.346, 1.616], [4.849, 1.066, 5.289], [9.888, 8.394, 8.707], [3.818, 5.018, 6.569], [4.041, 8.148, 7.195], [2.214, 0.107, 8.036], [6.412, 4.075, 0.404], [10.302, 0.244, 2.929], [8.228, 9.348, 0.856], [2.511, 9.136, 0.263], [5.066, 0.95, 0.493], [6.753, 9.363, 8.38], [7.01, 5.915, 8.309]], "O": [[0.862, 9.693, 9.717], [9.067, 1.722, 7.81], [3.385, 2.577, 4.894], [10.26, 6.069, 5.363], [6.442, 8.923, 10.4], [5.837, 2.604, 3.817], [1.264, 6.842, 3.499], [8.854, 4.692, 7.684], [3.397, 10.43, 4.2], [6.834, 3.331, 8.899], [3.365, 6.349, 8.097], [4.73, 4.759, 4.634], [3.542, 3.511, 7.936], [9.6, 0.449, 0.965], [4.124, 7.58, 0.236], [1.165, 1.727, 8.707], [9.527, 0.969, 4.965], [8.569, 9.961, 9.41], [5.1, 4.654, 1.75], [8.184, 7.65, 8.057], [1.015, 4.28, 8.768], [2.332, 8.998, 6.573], [6.006, 5.009, 6.751], [1.507, 10.165, 1.866], [7.825, 5.521, 10.143], [4.182, 6.923, 5.646], [9.075, 6.51, 2.948], [3.785, 1.827, 2.046], [7.791, 10.067, 6.721], [4.101, 7.003, 2.751], [1.301, 1.573, 3.54], [2.771, 5.039, 10.488], [9.448, 7.715, 0.109], [8.06, 3.765, 4.868], [6.659, 10.372, 1.838], [9.166, 2.738, 10.129], [1.09, 2.727, 0.755], [3.987, 0.895, 7.185], [8.829, 1.954, 2.873], [2.355, 4.723, 2.938], [10.43, 10.03, 7.557], [0.613, 9.458, 4.364], [1.984, 4.991, 5.754], [8.244, 8.192, 4.926], [5.941, 2.457, 6.346], [4.619, 2.828, 10.202], [8.018, 4.472, 1.83], [0.416, 6.74, 8.287], [3.306, 9.099, 8.9], [10.222, 5.2, 0.818], [6.586, 0.35, 4.386], [5.888, 0.606, 9.143], [5.752, 7.595, 8.177], [5.966, 8.258, 3.818], [7.271, 7.459, 1.668], [5.475, 5.357, 9.573], [10.161, 4.115, 3.425], [6.846, 5.865, 4.005], [1.616, 0.847, 6.16], [6.52, 2.188, 1.265], [3.132, 0.862, 9.96], [0.244, 3.223, 5.724], [5.443, 9.468, 6.375], [9.206, 9.096, 2.717], [4.04, 9.896, 1.467], [1.727, 7.294, 0.856]]}}, "structure_relaxed_by_dft": {"cubic_cell_side_angstrom": 10.538, "positions_angstrom": {"Al": [[2.016, 9.967, 5.196], [1.017, 5.178, 4.183], [9.448, 2.715, 4.557], [3.997, 6.134, 9.777], [1.674, 2.25, 5.173], [6.891, 9.374, 5.264], [8.668, 6.24, 1.009], [2.492, 6.433, 2.284], [6.957, 1.401, 2.888], [5.112, 6.55, 4.183], [8.352, 4.938, 3.534], [9.272, 0.443, 6.606], [2.724, 0.597, 2.667], [8.518, 3.195, 8.54], [6.302, 3.871, 5.261], [7.524, 7.448, 3.451]], "Hf": [[5.19, 2.301, 8.206], [2.462, 2.929, 9.812], [10.07, 0.917, 9.543], [0.209, 4.96, 7.017], [10.135, 7.761, 4.205], [4.083, 3.583, 3.022], [0.964, 5.848, 10.053], [9.854, 3.266, 1.425], [5.359, 8.344, 1.631], [4.843, 1.056, 5.288], [9.886, 8.396, 8.71], [3.819, 5.003, 6.569], [4.036, 8.127, 7.196], [2.219, 0.105, 8.022], [6.414, 4.071, 0.398], [10.296, 0.245, 2.928], [8.22, 9.346, 0.854], [2.506, 9.133, 0.257], [5.089, 0.931, 0.49], [6.747, 9.356, 8.382], [7.01, 5.905, 8.301]], "O": [[0.852, 9.695, 9.713], [9.076, 1.721, 7.813], [3.385, 2.581, 4.898], [10.243, 6.078, 5.368], [6.421, 8.944, 10.4], [5.823, 2.59, 3.81], [1.253, 6.843, 3.482], [8.851, 4.69, 7.671], [3.393, 10.437, 4.191], [6.842, 3.335, 8.891], [3.366, 6.336, 8.1], [4.736, 4.749, 4.627], [3.535, 3.506, 7.939], [9.582, 0.452, 0.973], [4.124, 7.567, 0.245], [1.171, 1.72, 8.708], [9.532, 0.976, 4.968], [8.568, 9.959, 9.41], [5.096, 4.651, 1.743], [8.18, 7.647, 8.066], [1.005, 4.268, 8.767], [2.341, 8.995, 6.563], [5.997, 4.994, 6.747], [1.505, 10.161, 1.85], [7.829, 5.529, 10.136], [4.192, 6.907, 5.647], [9.069, 6.512, 2.937], [3.784, 1.832, 2.025], [7.787, 10.072, 6.726], [4.092, 6.999, 2.759], [1.302, 1.569, 3.528], [2.77, 5.024, 10.488], [9.442, 7.716, 0.116], [8.046, 3.762, 4.861], [6.649, 10.371, 1.844], [9.165, 2.751, 10.13], [1.09, 2.723, 0.756], [3.985, 0.901, 7.185], [8.825, 1.957, 2.878], [2.348, 4.722, 2.943], [10.427, 10.006, 7.535], [0.615, 9.455, 4.35], [1.983, 5.013, 5.755], [8.233, 8.192, 4.935], [5.939, 2.45, 6.339], [4.631, 2.812, 10.193], [8.008, 4.474, 1.83], [0.415, 6.738, 8.288], [3.299, 9.087, 8.893], [10.218, 5.199, 0.826], [6.585, 0.348, 4.383], [5.897, 0.613, 9.13], [5.748, 7.587, 8.181], [5.96, 8.259, 3.814], [7.27, 7.469, 1.659], [5.474, 5.343, 9.559], [10.146, 4.126, 3.431], [6.844, 5.879, 3.998], [1.615, 0.841, 6.15], [6.535, 2.184, 1.258], [3.136, 0.849, 9.958], [0.256, 3.232, 5.71], [5.433, 9.462, 6.37], [9.181, 9.094, 2.723], [4.03, 9.895, 1.475], [1.722, 7.284, 0.844]]}}, "run_times": ["melt and quench on the learned potential PET-MAD-S 1.6 (with VASP's single points, to correct its pressure), 4 runs (103 atoms): 2,897 to 6,478 s each on 4 vCPUs (AMD EPYC, Intel Xeon).", "r²SCAN+rVV10 relaxation in VASP, 6 runs (103 atoms): 232 to 1,431 s each on 16 vCPUs (AMD EPYC, Intel Xeon).", "r²SCAN response to a field in VASP, 4 runs (103 atoms): 755 to 1,940 s each on 16 vCPUs (AMD EPYC, Intel Xeon).", "r²SCAN+rVV10 force constants in VASP, 4 runs (103 atoms): 427 to 759 s each on 16 vCPUs (AMD EPYC, Intel Xeon).", "r²SCAN+rVV10 elastic constants in VASP, 6 runs (103 atoms): 656 to 1,142 s each on 16 vCPUs (AMD EPYC, Intel Xeon).", "HSE06 levels in VASP, 4 runs (103 atoms): 126 to 243 s each on 16 vCPUs (AMD EPYC, Intel Xeon).", "r²SCAN optical spectrum in VASP, 4 runs (103 atoms): 424 to 950 s each on 16 vCPUs (AMD EPYC, Intel Xeon).", "melt and quench on the learned potential PET-MAD-S 1.6, 2 runs (103 atoms): 4,311 to 4,903 s each on 4 vCPUs (Intel Xeon)."]}